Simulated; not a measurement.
{"formula": "Zr3Al2O", "space_group": "P4_132", "property": "Bader charges", "method": {"name": "r²SCAN, with Bader's analysis of the density", "program": "our DFT code", "known_error": "In our tests on over 100 crystals, our DFT code's and VASP's mean charges of an element differed by 0.01 e in the median, and by about 0.3 e at most, in perchlorates, where our DFT code's match a calculation with all the electrons."}, "notes": ["A Bader charge is not an oxidation state: in a salt it's usually smaller, and in an alloy it also counts how the atoms share the space.", "Our own script averages the atoms' charges, and gives any maximum of the density on a bond between two like atoms of a non-metal or metalloid to those atoms.", "Electrons between the atoms, as in an electride, count as an atom's unless the density has a maximum there."], "values": {"mean_charges_e": {"Zr": 0.97, "Al": -0.72, "O": -1.48}, "mean_basin_volumes_Å3": {"Zr": 16.5, "Al": 19.9, "O": 10.7}}, "structure": {"cell": {"a": 7.368}, "sites": [["Zr", "12d", 0.125, 0.2055, 0.4555], ["Al", "8c", 0.0722, 0.0722, 0.0722], ["O", "4a", 0.375, 0.375, 0.375]], "relaxed_in": "r²SCAN", "starting_structure": "a calculated one from the Alexandria database"}, "ground_state": {"method": "r²SCAN", "program": "our DFT code", "energy_above_hull_meV_per_atom": 4, "magnetic_order": "none"}, "run_times": {"this_property": ["Our DFT code, r²SCAN single point with Bader charges (24 atoms, 256 k-points): 49 s on 4 vCPUs (AMD EPYC)."]}}